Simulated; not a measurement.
{"formula": "Mn2Pt5Al", "space_group": "Pbam", "property": "orbital make-up of the electronic states", "method": {"name": "r²SCAN, with Löwdin's projections of the states", "program": "our DFT code", "known_error": "In our tests on 61 crystals, our DFT code and VASP agreed within 0.05 eV on a centre and 1 point on a share nine times in ten, but another choice of orbitals often changes a share by 10 to 60% of itself, and typically moves a centre by 0.1 eV, or by 0.3 for an early metal's d and 0.7 for a metal's p."}, "notes": ["Our DFT code projects the states on free atoms' orbitals, made orthogonal by Löwdin's method, and our own script averages over energy, so counts and shares are approximate.", "A shell's centre is the mean energy of the middle 80% of its filled states, over all its element's atoms, and its marks are the means around their 10% and 90% points. Its count includes its share of the bonds, so a formally empty shell has one too.", "Energies are from the Fermi level, and states are counted down to −12 eV, or −17 for Al 3p. A shell may have gaps between its marks, so its centre is a mean and needn't be a level. Weight in a distant band can pull a mark far out, and the centre too.", "Densities of states are of both spins, and are converged to about 5%, except beside narrow peaks and in dips. Those at the Fermi level are averaged over about 0.1 eV, so beside a steep edge they take in its tail.", "The rest of the states lies in shells that aren't named, such as most elements' outer s, or in no orbital, as between the atoms. Most metals' empty p shells aren't projected on, so their neighbours' counts and shares take in part of that weight.", "These states are calculated without spin–orbit coupling, which would split Pt 5d.", "The remaining notes are on the crystal's structure and ground state.", "r²SCAN can give a metal moments that are too large, or that the real one lacks, and can choose the wrong order."], "structure": {"cell": {"a": 5.458, "b": 10.793, "c": 4.015}, "sites": [["Mn", "4g", 0.1971, 0.1374, 0], ["Pt", "2b", 0, 0, 0.5], ["Pt", "4g", 0.2029, 0.3915, 0], ["Pt", "4h", 0.0515, 0.7405, 0.5], ["Al", "2d", 0, 0.5, 0.5]], "relaxed_in": "r²SCAN", "starting_structure": "a calculated one from the Alexandria database"}, "values": {"filled_shells": {"Mn 3d": {"electrons_per_atom": 5.5, "centre_eV": -2.95, "lower_mark_eV": -5.3, "upper_mark_eV": -1.1}, "Pt 5d": {"electrons_per_atom": 9.1, "centre_eV": -3.48, "lower_mark_eV": -5.8, "upper_mark_eV": -1.1}, "Al 3p": {"electrons_per_atom": 2.4, "centre_eV": -4.54, "lower_mark_eV": -7.4, "upper_mark_eV": -1.1}}, "states_at_the_fermi_level_per_eV_per_atom": 0.32, "mean_states_per_eV_per_atom_in_ranges_from_the_fermi_level": {"−1.5 to 0 eV": 0.85, "−0.3 to 0 eV": 0.45, "0 to 0.3 eV": 0.25, "0 to 1.5 eV": 0.34}, "shares_at_the_fermi_level_percent": {"Pt 5d": 57, "Mn 3d": 15, "Al 3p": 9, "the rest": 19}, "states_at_the_fermi_level_per_eV_per_atom_of_its_element": {"Mn 3d": 0.19, "Pt 5d": 0.29, "Al 3p": 0.22}}, "ground_state": {"method": "r²SCAN", "program": "our DFT code", "energy_above_hull_meV_per_atom": 0, "magnetic_order": "antiferromagnetic"}, "notes_on_the_results": {"notes": ["Within 1.5 eV of the Fermi level the density of states, per eV and atom and averaged over about 0.1 eV, is highest (1.49) at −1.20 eV. Within 1.5 eV of the Fermi level it is lowest (0.18) at +0.65 eV."]}, "run_times": {"this_property": ["Our DFT code, r²SCAN single point with density of states (32 atoms, 140 k-points, 576-point k-mesh for the density of states, spin-polarised): 12 min on 16 vCPUs (AMD EPYC)."]}}